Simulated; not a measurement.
{"formula": "RuSb2", "space_group": "Pnnm", "property": "elastic stiffness", "method": {"name": "r²SCAN, from the stresses under strains of about 1% with the atoms relaxed, at 0 K", "program": "dft", "known_error": "In our tests of r²SCAN on semiconductors and insulators without moments, the bulk modulus was typically 6% from the measured one (167 crystals), and the shear modulus 4%, mostly too high (57)."}, "notes": ["The constants are the independent ones, in Voigt's notation, with x along a and y in the plane of a and b.", "The first three moduli are a polycrystal's, as Hill's means of Reuss's and Voigt's bounds, and they give the sound speeds and the Debye temperature. The hydrostatic bulk modulus is a single crystal's, in the limit of zero pressure. The minimum conductivity is Cahill's estimate of what vibrations alone would carry in the same solid fully disordered, at high temperature, and isn't the crystal's.", "An elastically stable crystal can still have unstable vibrations.", "The values leave out spin–orbit coupling."], "caution": "The crystal's structure or ground state is in some doubt; see the notes after the results.", "structure": {"cell": {"a": 5.979, "b": 6.714, "c": 3.214}, "sites": [["Ru", "2a", 0, 0, 0], ["Sb", "4g", 0.1825, 0.3588, 0]], "relaxed_in": "r²SCAN", "starting_structure": "a measured one from the Crystallography Open Database"}, "values": {"bulk_modulus_GPa": 126, "shear_modulus_GPa": 88.2, "young_modulus_GPa": 215, "poisson_ratio": 0.22, "elastically_stable": true, "elastic_constants_GPa": {"C11": 251, "C12": 85.4, "C13": 79.0, "C22": 296, "C23": 34.3, "C33": 207, "C44": 53.4, "C55": 102, "C66": 123}, "density_g_per_cm3": 8.87, "hydrostatic_bulk_modulus_GPa": 124, "bulk_modulus_bounds_GPa": [124, 128], "shear_modulus_bounds_GPa": [83.8, 92.7], "universal_anisotropy_index": 0.56, "bulk_over_shear_modulus": 1.43, "young_moduli_along_x_y_z_GPa": [203, 266, 181], "linear_compressibilities_along_x_y_z_per_TPa": [2.02, 2.37, 3.68], "longitudinal_sound_speed_km_per_s": 5.24, "transverse_sound_speed_km_per_s": 3.15, "mean_sound_speed_km_per_s": 3.49, "debye_temperature_K": 373, "minimum_lattice_thermal_conductivity_W_per_m_K": 0.83}, "measured": ["Measured: Debye temperature 359 K (single crystal, calorimetric, specific heat).", "Measured: density 9.063 g/cm³ (loellingite, 298 K)."], "ground_state": {"method": "r²SCAN", "program": "dft", "energy_above_hull_meV_per_atom": 0, "magnetic_order": "none"}, "notes_on_the_results": {"notes": ["The remaining notes are on the crystal's structure and ground state.", "In r²SCAN, a gap as narrow as this crystal's is often half the real one, or less."]}, "run_times": {"this_property": ["r²SCAN relaxation in a fixed cell for the elastic constants, 6 runs (6 atoms, 2,520 k-points): from 74 s (4 steps) to 2.5 min (5 steps) on 16 vCPUs, summing to 11 min."]}}